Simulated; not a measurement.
{"formula": "Ba2Ag", "space_group": "Pnma", "property": "relaxed structure and formation energy", "method": {"name": "r²SCAN", "program": "dft", "known_error": "On alloys and other crystals with few anions or none in our tests, it missed measured formation enthalpies by 0.05 eV per atom and volumes by 1.5% on average. Its competing phases and elements may have used any of our builds. Put on one zero, their energies agreed within 0.13 meV per atom in nine of ten, but about one magnetic run in fifty ended in another state."}, "notes": ["DFT took every step of the relaxation. No distortion of lower symmetry was looked for, except any that an order of spins or orbitals brings, so the crystal may be unstable against one.", "In our tests the cohesive energies of 22 transition metals missed by 0.4 eV per atom on average, and a compound carries its elements' errors in proportion.", "The states at the Fermi level are averaged over about 0.1 eV.", "A label such as Ba1 counts that element's sites, in the structure's order."], "caution": "Some of these results are doubtful; see the notes after them.", "values": {"formation_energy_eV_per_atom": null, "cohesive_energy_eV_per_atom": 2.48, "band_gap_eV": 0.0, "states_at_fermi_level_per_eV_per_atom": 0.78, "unenhanced_sommerfeld_coefficient_mJ_per_K2_per_mol_of_atoms": 1.83, "density_g_per_cm3": 4.63, "volume_Å3_per_atom": 45.76, "magnetic_order": "antiferromagnetic", "kind_of_order_is_decided_in_this_method": true, "net_moment_μB_per_formula_unit": 0.0, "dimensions_of_bonding": 3, "is_polar": false, "nearest_neighbours_Å": {"Ba–Ag": 3.45}, "neighbours": {"Ba1": "4 Ag (2 at 3.49 and 2 at 3.53 Å) and 8 Ba at 4.13 to 4.48 Å", "Ba2": "3 Ag (2 at 3.45 and 1 at 3.49 Å) and 10 Ba at 4.13 to 4.52 Å", "Ag": "7 Ba (2 at 3.45, 3 at 3.49 and 2 at 3.53 Å)"}, "energy_above_hull_meV_per_atom": null}, "structure": {"cell": {"a": 10.257, "b": 4.464, "c": 11.992}, "sites": [["Ba", "4c", 0.0004, 0.25, 0.201], ["Ba", "4c", 0.31, 0.25, 0.981], ["Ag", "4c", 0.2326, 0.25, 0.6975]], "relaxed_in": "r²SCAN", "before_relaxation": {"source": "a calculated one from the Alexandria database", "space_group": "Pnma", "cell": {"a": 9.457, "b": 4.696, "c": 12.131}, "sites": [["Ba", "4c", 0.0038, 0.25, 0.1904], ["Ba", "4c", 0.3272, 0.25, 0.9558], ["Ag", "4c", 0.2075, 0.25, 0.666]]}}, "notes_on_the_results": {"notes": ["The energy above the hull has no value, since the competing phases weren't searched for spins that no one atom holds, which could lower them too. Nor were the elements, so the formation energy, which such spins could change by much of its size, has no value either. Another structure of this formula, one built by analogy with a form of Mg₂Ag, in space group I4/mmm, lies 19 meV per atom below the crystal's state without spin.", "The crystal's relaxation moved far from the starting structure.", "Started from a learned potential's guess instead, DFT relaxes the crystal into another form, which isn't clearly lower.", "The spin density's absolute value adds up to 0.78 μB per formula unit, and the moments within atomic spheres, without their signs, to 0.04. Before it's relaxed, this state lies 7.1 meV per atom below the one without spin. Another pattern of the spins is too close in energy to rank, so the pattern is in doubt, and with it the bands near the Fermi level. DFT often gives a metal weak moments that the real one lacks, so this one's may not be real."]}, "run_times": {"relaxation_and_ground_state": ["The learned potential PET-MAD, first guess at the structure, which DFT may not use (12 atoms): 14 s on 4 vCPUs (AMD EPYC).", "r²SCAN single point, 9 runs (12 atoms): from 17 s (60 k-points, light settings) to 4.5 min (60 k-points, spin-polarised, light settings) on 4 vCPUs (Intel Xeon), summing to 11 min.", "r²SCAN single point, 12 runs (spin-polarised, light settings): from 11 s (12 atoms, 72 k-points) to 83 s (24 atoms, 36 k-points) on 16 vCPUs, summing to 7.4 min.", "r²SCAN relaxation, 9 runs (12 atoms): from 8 s (36 k-points, 3 steps) to 3.0 min (90 k-points, spin-polarised, 7 steps) on 16 vCPUs, summing to 8.9 min.", "r²SCAN single point, 23 runs: from 29 s (12 atoms, 32 k-points, light settings) to 17 min (24 atoms, 16 k-points, spin-polarised, light settings) on 4 vCPUs (Intel Xeon), summing to 2.7 h.", "r²SCAN single point (24 atoms, 96 k-points, spin-polarised): 13 min on 16 vCPUs (Intel Xeon).", "r²SCAN relaxation (12 atoms, 192 k-points, spin-polarised, 5 steps): 2.5 min on 16 vCPUs (Intel Xeon).", "r²SCAN single point with band energies (12 atoms, 192 k-points, bands at 102 k-points, spin-polarised): 8.9 min on 4 vCPUs (Intel Xeon).", "Together these used 21 vCPU-hours."]}}